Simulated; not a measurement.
{"formula": "NbSi2", "space_group": "P6_222", "property": "relaxed structure and ground state", "method": {"name": "vdW-DF3-opt2", "program": "VASP 6.6.1", "in_general": "The crystal is relaxed with density functional theory in VASP, a plane-wave PAW code, using vdW-DF3-opt2, a nonlocal van der Waals functional, with spin. DFT starts from a learned potential's guess (PET-MAD or PET-OMat) where that lies near the starting structure, and from the starting structure too where the guess goes far. A few collinear magnetic orders are tried wherever a moment survives, and the relaxation keeps the starting symmetry unless such an order lowers it. All this is at 0 K, for perfectly ordered crystals, without zero-point energy, spin–orbit coupling or a Hubbard U. VASP gives the energies, forces and stresses, and our own optimiser moves the atoms and the cell, with the stress corrected for the finite cutoff."}, "structure": {"cell": {"a": 4.802, "c": 6.602}, "sites": [["Nb", "3c", 0.5, 0, 0], ["Si", "6i", 0.1595, 0.319, 0]], "relaxed_in": "vdW-DF3-opt2", "starting_structure": "a measured one from the Crystallography Open Database", "before_relaxation": {"space_group": "P6_222", "cell": {"a": 4.797, "c": 6.592}, "sites": [["Nb", "3c", 0.5, 0, 0], ["Si", "6i", 0.1593, 0.3186, 0]]}}, "values": {"volume_Å3_per_atom": 14.65, "density_g_per_cm3": 5.63, "formation_energy_eV_per_atom": -0.551, "band_gap_eV": 0.0, "magnetic_order": "none"}, "measured": ["Measured at an unlisted temperature: a = 4.797 Å and c = 6.592 Å (Materials Research Society Symposia Proceedings 646 N4.3.1, 2001; COD 1532204). The relaxed volume is 0.4% larger. In the measured cell, the relaxed fractional coordinates put every atom within 0.01 Å of its measured place."], "notes_on_the_results": {"notes": ["Relaxed NbSi₂: space group P6_222, 9 atoms in the primitive cell, 14.65 Å³ per atom, 5.63 g/cm³", "Neighbours: Nb has 10 Si (4 at 2.62, 4 at 2.74 and 2 at 2.83 Å) and 4 Nb at 3.26 Å. Si has 5 Si (2 at 2.57, 1 at 2.65 and 2 at 2.83 Å) and 5 Nb (2 at 2.62, 2 at 2.74 and 1 at 2.83 Å).", "Formation energy: −0.551 eV per atom, from bcc Nb (space group Im-3m) and Si (space group Fd-3m).", "Magnetism: no moments. No lower state came from starting with parallel spins.", "Band gap (vdW-DF3-opt2): none, so it is a metal. The density of states at the Fermi level, averaged over about 0.1 eV, is 0.39 per eV per atom."]}, "run_times": {"this_calculation": ["VASP, vdW-DF3-opt2 single point, 4 runs (9 atoms): from 23 s (245 k-points, light settings) to 76 s (245 k-points, spin-polarised, light settings) on 16 vCPUs, summing to 2.8 min.", "The learned potential PET-OMat, finite-difference Hessian to precondition DFT's relaxation, 2 runs (9 atoms): 8 to 10 s each on 4 vCPUs (AMD EPYC).", "VASP, vdW-DF3-opt2 relaxation, 2 runs (9 atoms): 69 s (180 k-points, 4 steps) and 1.8 min (384 k-points, 3 steps) on 16 vCPUs (AMD EPYC).", "VASP, vdW-DF3-opt2 single point with band energies (9 atoms, 384 k-points, bands at 100 k-points): 67 s on 16 vCPUs (AMD EPYC).", "Together these used 1.9 vCPU-hours."]}}